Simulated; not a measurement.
{"formula": "Sc2ZrRu3", "space_group": "P4/mmm", "property": "plasma frequency and Fermi velocity", "method": {"name": "r²SCAN", "program": "The DFT code and BoltzTraP2 26.3.1", "known_error": "In our tests on 28 metals, its plasma frequencies missed the measured ones by 13% in the median and were mostly too high, most of all in the magnets Fe and FeSn, at 1.7 and 2.6 times the measured."}, "notes": ["BoltzTraP2 interpolated the bands from 1265 irreducible k-points. The sums over the Fermi surface are at 300 K, without spin–orbit coupling. The plasma frequency is Drude's, unscreened. All electrons are taken to have one mean free path λ, which isn't calculated. Correlations that make electrons heavier are left out."], "caution": "The crystal's structure or ground state is in some doubt; see the notes after the results.", "values": {"plasma_frequency_eV": 6.31, "rms_fermi_velocity_1e5_m_per_s": 7.32, "resistivity_times_mean_free_path_1e-16_ohm_m2": 9.5, "lowest_plasma_frequency_eV": 6.21, "highest_plasma_frequency_eV": 6.36, "resistivity_times_mean_free_path_along_best_axis_1e-16_ohm_m2": 9.42, "resistivity_times_mean_free_path_along_worst_axis_1e-16_ohm_m2": 9.68}, "structure": {"cell": {"a": 3.218, "c": 9.635}, "sites": [["Sc", "2g", 0, 0, 0.3369], ["Zr", "1a", 0, 0, 0], ["Ru", "1d", 0.5, 0.5, 0.5], ["Ru", "2h", 0.5, 0.5, 0.1647]], "relaxed_in": "r²SCAN", "starting_structure": "a calculated one from the Alexandria database"}, "ground_state": {"method": "r²SCAN", "program": "dft", "energy_above_hull_meV_per_atom": 6, "magnetic_order": "none"}, "notes_on_the_results": {"notes": ["The plasma frequency is 6.36 eV in the ab plane and 6.21 along c, with a root mean square of 6.31. On their own k-mesh, these sums have 0.47 states per eV and atom at the Fermi level.", "The resistivity times λ is 9.42 × 10⁻¹⁶ Ω m² in the ab plane and 9.68 along c, with a harmonic mean of 9.50.", "The remaining notes are on the crystal's structure and ground state.", "Another structure of this formula, one built by analogy with a form of PaSc₂Ru₃, in space group P-3m1, lies 6 meV per atom below the crystal."]}, "run_times": {"this_property": ["r²SCAN single point with band energies, 5 runs (6 atoms, 432 k-points): from 11 s (bands at 84 k-points) to 29 s (bands at 320 k-points) on 4 vCPUs (Intel Xeon), summing to 1.8 min.", "r²SCAN single point with band energies, 2 runs (6 atoms, 432 k-points): 10 s (bands at 480 k-points) and 18 s (bands at 1,265 k-points) on 16 vCPUs (Intel Xeon).", "BoltzTraP2, band interpolation and Boltzmann transport, 4 runs (6 atoms, 7 bands): from 16 s (198 irreducible k-points) to 28 s (1,265 irreducible k-points) on 4 vCPUs (AMD EPYC), summing to 88 s.", "Together these used 20 vCPU-minutes."]}}